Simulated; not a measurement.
{"formula": "Pd6SnBi2", "space_group": "I4mm", "property": "optical response and colour of a metal", "method": {"name": "r²SCAN", "program": "dft", "known_error": "In our tests on 21 metals, its reflectance near 633 nm missed the measured one by 4 percentage points in the median, but by 19 to 28 in copper, TiN and AuAl₂, and in an earlier test by 38 in VN."}, "notes": ["The spectrum is that of independent particles, without local fields or spin–orbit coupling. The free electrons' damping isn't calculated, but taken as 0.1 eV. The transitions between bands are smeared by 0.1 eV, and their lifetimes, which would smooth peaks and dips, are left out.", "A reflectance is a flat surface's at normal incidence, and the colour is that of its mirror reflection in daylight. They and ε are means over polarisations. The film is free-standing and has that mean ε, and the sunlight is AM1.5G. The sphere is far smaller than the wavelength, and a value for a range is a mean over photon energy.", "The lowest plasmon is taken as the first energy at which ε₁ rises through zero with an ε₂ under 2, or under 5 if that zero is sharp."], "structure": {"cell": {"a": 4.042, "c": 21.279}, "sites": [["Pd", "2a", 0, 0, 0], ["Pd", "2a", 0, 0, 0.3064], ["Pd", "4b", 0, 0.5, 0.0921], ["Pd", "4b", 0, 0.5, 0.4072], ["Sn", "2a", 0, 0, 0.4983], ["Bi", "2a", 0, 0, 0.1784], ["Bi", "2a", 0, 0, 0.8125]], "relaxed_in": "r²SCAN", "starting_structure": "a calculated one, made by putting other elements into a structure from the Materials Project or the Crystallography Open Database and relaxing it with the learned potential PET-OMat"}, "values": {"unscreened_plasma_energy_of_free_electrons_eV": 3.49, "least_unscreened_plasma_energy_over_polarisations_eV": 2.75, "polarisation_of_plasmon_and_onset": "across c", "lowest_plasmon_eV": null, "interband_onset_eV": null, "reflectance_percent": {"450 nm": 61, "550 nm": 66, "633 nm": 67, "650 nm": 67}, "permittivity_at_633_nm": {"ε1": -11, "ε2": 22}, "interband_ε2": {"0.5 eV": 92, "0.75 eV": 64, "1 eV": 49, "1.25 eV": 49, "1.5 eV": 36, "2 eV": 21, "3 eV": 8.6, "5 eV": 6.0}, "plasmonic_quality_−ε1/ε2_at_633_nm": 0.52, "colour_CIELAB": {"L*": 85, "a*": 0, "b*": 4, "C*": 4}, "sunlight_absorbed_by_an_opaque_piece_percent": 33, "daylight_through_a_10_nm_film_percent": 23, "width_of_hyperbolic_range_eV": 0.0, "absorption_of_a_small_sphere_in_water_um2_per_um3": {"400 to 700 nm": 19, "700 to 1350 nm": 3.5}, "mean_interband_ε2_from_800_to_2500_nm": 56}, "ground_state": {"method": "r²SCAN", "program": "dft", "energy_above_hull_meV_per_atom": 23, "magnetic_order": "none"}, "notes_on_the_results": {"notes": ["The free electrons' plasma energy is 3.49 eV (3.8 across c and 2.7 along c). The plasmon is given for light polarised across c, where the crystal conducts best. That polarisation's ε₁ first rises through zero at 0.91 eV, but with an ε₂ of 43 that is too damped to count as a plasmon. That polarisation has no plasmon up to 24 eV.", "Up to 8 eV, the mean ε₂ of the transitions between bands has a local peak of 93 at 0.5 eV. For light polarised across c, the ε₂ of the transitions between bands is already over 1 at 0.3 eV, the lowest energy that is looked at, so no onset is given.", "At 633 nm, depending on the polarisation, it reflects 70% across c and 61% along c, a contrast of 9 points.", "The absorption of a small sphere of it in water has no strong, clear peak between 0.5 and 5 eV, but rises to 77 μm² per μm³ by 5 eV. The sphere's plasmon needs ε₁ near −3.5 and a small ε₂.", "From 7.01 eV to 8 eV, the highest that is looked at, ε₁ is negative for one polarisation and positive for another, and that is the widest of several such stretches. But to count as hyperbolic it has to be larger in size than ε₂ in both, and no such range is 0.05 eV wide. Within that stretch it comes nearest at 7.85 eV, where ε is 0.20 + 3.5i across c and −0.19 + 3.4i along c."]}, "run_times": {"this_property": ["r²SCAN single point with independent-particle optics (9 atoms, 324 k-points, 162-point k-mesh for the optics, 160 bands, k·p interpolation between the k-points): 3.2 min on 4 vCPUs (AMD EPYC)."]}}